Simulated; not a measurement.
{"formula": "C4H12N2O6V2", "space_group": "P2_1/c", "property": "effective masses", "method": {"name": "r²SCAN+U+rVV10 without spin–orbit coupling or phonons, as the bare bands' conductivity masses, averaged over each edge's carriers at 300 K", "program": "The DFT code and BoltzTraP2 26.3.1"}, "notes": ["A carrier's mass is the harmonic mean over directions.", "The distance to the next band is the least at one k-point, among the states within 0.1 eV of the edge.", "A density-of-states mass gives the effective density of states at 300 K, and can lie under the conductivity mass where a band isn't parabolic.", "Values are capped at 50 mₑ. A heavier mass is only rough, and the interpolation's noise can make it far too light.", "Coordinates of k are in the reciprocal axes of the conventional cell.", "The remaining notes are on the crystal's structure and ground state.", "In our tests on oxides, the gap in r²SCAN with a U missed measured ones by 0.5 eV on average, and was about as often too wide as too narrow."], "caution": "Some of these results are doubtful; see the notes after them.", "structure": {"cell": {"a": 6.004, "b": 14.129, "c": 5.482, "beta": 101.82}, "sites": [["N", "4e", 0.1425, 0.0777, 0.4595], ["H", "4e", 0.0314, 0.6543, 0.808], ["H", "4e", 0.0431, 0.1111, 0.3013], ["H", "4e", 0.125, 0.0554, 0.8323], ["H", "4e", 0.2882, 0.1178, 0.5124], ["H", "4e", 0.2913, 0.5197, 0.7527], ["H", "4e", 0.3143, 0.5486, 0.0735], ["V", "4e", 0.4186, 0.6913, 0.4831], ["C", "4e", -0.0118, 0.5808, 0.8367], ["C", "4e", 0.2012, 0.5217, 0.9058], ["O", "4e", 0.1424, 0.6739, 0.3939], ["O", "4e", 0.4484, 0.1001, 0.0958], ["O", "4e", 0.5033, 0.2062, 0.681]], "relaxed_in": "r²SCAN+U+rVV10 (U = 1 eV on V)", "starting_structure": "a measured one from the Crystallography Open Database"}, "values": {"electron_mass_mₑ": 5.2, "electron_masses_by_direction_mₑ": {"along c": 1.8, "normal to the bc plane": "over 50", "along b": "over 50"}, "electron_density_of_states_mass_mₑ": 9.5, "effective_density_of_conduction_states_at_300_K_per_cm3": 7.4e+20, "conduction_bottom_at": "zone-boundary point k = (0.5, 0, 0)", "distance_to_the_next_conduction_band_eV": 0.0, "hole_mass_mₑ": 17, "hole_masses_by_direction_mₑ": {"along b": 11, "at 19° from [101]": 18, "at 14° from [10−1]": 32}, "hole_density_of_states_mass_mₑ": 14, "effective_density_of_valence_states_at_300_K_per_cm3": 1.3e+21, "valence_top_at": "Γ", "distance_to_the_next_valence_band_eV": 0.0}, "ground_state": {"method": "r²SCAN+U+rVV10", "program": "dft", "energy_above_hull_meV_per_atom": 138, "magnetic_order": "none"}, "notes_on_the_results": {"notes": ["Electrons, whose edge lies at the zone-boundary point k = (0.5, 0, 0): 1.81 mₑ along c, 54 normal to the bc plane and 180 along b, with a harmonic mean of 5.20. Their density-of-states mass, with all bands and valleys, is 9.54 mₑ. At the edge's own wavevector, the next band lies 0.01 eV higher. Among the states within 0.1 eV of the edge, that vertical distance falls to zero.", "A check of the slopes at some points suggests that the interpolation makes the holes about 8% too light."], "on_the_method": {"known_error": "We have no test on bands as narrow as its electrons' and holes', whose masses depend strongly on the functional and the U, and whose real carriers often hop as small polarons."}}, "run_times": {"this_property": ["r²SCAN+U+rVV10 single point with band energies, 5 runs (52 atoms, 96 k-points): from 24 s (bands at 44 k-points) to 3.0 min (bands at 320 k-points) on 16 vCPUs, summing to 6.2 min.", "BoltzTraP2, band interpolation and Boltzmann transport (52 atoms, 10 bands, 350 irreducible k-points): 5 s on 4 vCPUs (AMD EPYC).", "Together these used 1.7 vCPU-hours."]}}